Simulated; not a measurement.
{"formula": "CuAlS2", "space_group": "P-4m2", "property": "doping limits", "method": {"name": "r²SCAN supercells of the charged native defects, at one k-point, corrected for their size, and set against HSE06's band edges", "program": "VASP 6.6.1, with our DFT code for the band edges and the permittivity, and pydefect 0.10.1 for the correction", "known_error": "Where two crystals' limits differed by 0.75 eV or more, the one with the lower value had reached the higher measured carrier density in 26 of 26 p-type pairs, mostly against three oxides, and 36 of 47 n-type ones, and in wide gaps the limits can be too hopeful by 0.7 eV or more."}, "notes": ["The limits are from vacancies of Cu, Al and S; interstitial Cu, Al and S; the antisites S on Cu, S on Al, Cu on S, Al on S, Al on Cu and Cu on Al. Net charges are in brackets, with any spin. With its electrons paired, each is taken at its usual charges, or, if it has none, at growing charges of both signs, up to one that is too great for it, and beyond 4 only as far as its ions' full charges lead. Unpaired electrons are tried where one of those states has a level for them. A listed state needn't be the defect's stable one anywhere in the gap, and at a high charge may include carriers that the host traps beside it. The supercell has 48 atoms, and its images lie 9.9 Å apart. There, at one mean-value k-point, away from Γ, VASP relaxed 54 defect structures with PBEsol, and then, with r²SCAN, each defect's best at each charge that it held. A relaxation stops, often at its first step in the second functional, once it is predicted to gain under 4 meV more in the first or 8 meV in the second, and that gain is counted. One that runs out of steps may have up to 50 meV left. The size correction (after Kumagai and Oba) uses a static permittivity of 7.7 to 8.2 by axis.", "A limit is the Fermi level at which the first of these native defects costs nothing, and says nothing of whether a dopant dissolves or is shallow.", "The remaining notes are on the crystal's structure and ground state.", "r²SCAN puts Cu's and Ag's filled d levels too high, so such a compound's gap is typically 0.6 to 1.1 eV too narrow, and can close."], "structure": {"cell": {"a": 3.709, "c": 5.326}, "sites": [["Cu", "1a", 0, 0, 0], ["Al", "1c", 0.5, 0.5, 0.5], ["S", "2g", 0, 0.5, 0.2529]], "relaxed_in": "r²SCAN", "starting_structure": "a calculated one from the Open Quantum Materials Database"}, "values": {"host_band_gap_eV": 2.76, "p_type_limit_above_valence_band_eV": -0.34, "n_type_limit_below_conduction_band_eV": 1.24, "growth_for_these_limits": "the best for each doping"}, "ground_state": {"method": "r²SCAN", "program": "our DFT code", "energy_above_hull_meV_per_atom": 13, "magnetic_order": "none"}, "notes_on_the_results": {"notes": ["Aligned by the mean electrostatic potential, HSE06's valence-band top lies 0.79 eV below r²SCAN's, and its conduction-band bottom level with r²SCAN's, whose gap is 1.97 eV with the supercell's settings. HSE06 can make a gap this wide too narrow, and both limits too hopeful. In our tests the limits were up to 0.7 eV too hopeful in main-group oxides and nitrides, and the gaps fell shortest in salts, while those of titanates and a tantalate were about right. The chemical potentials are bounded by the crystal's competing phases, calculated in our DFT code with r²SCAN at 0 K. Any lower form of its own formula is ignored.", "p-type limit: −0.34 eV, counted from the valence-band top into the gap, and so inside the band. Only with the Fermi level there would Al on Cu (2+) cost nothing. In a gap this wide, the error in that edge leaves it open whether p-type doping is hindered. This is in the growth that favours p-type doping most, with chemical potentials, counted from the elements at 0 K, of −0.65 eV for Cu, −3.19 eV for Al and 0.00 eV for S, in equilibrium with elemental S and solid Cu₂AlS₃ from Alexandria. The limit depends on how stable solid Cu₂AlS₃ really is, for which only a predicted structure was used.", "In that growth, with the Fermi level at the valence-band top, the formation energies, in the order in which the donors would pin it, are 0.68 eV for Al on Cu (2+), 1.32 eV for interstitial Cu (+), 2.78 eV for the S vacancy (2+), 4.21 eV for interstitial Al (3+), 1.73 eV for S on Al (+), 1.97 eV for S on Cu (+), 6.87 eV for Al on S (3+), 5.00 eV for interstitial Al (2+, spin 1/2), 7.37 eV for Al on S (2+, spin 1/2), 3.92 eV for Cu on S (+), 4.29 eV for the S vacancy (+, spin 1/2) and 6.81 eV for Al on S (+). Where a defect costs more at a greater charge, by these energies it never takes that charge with the Fermi level in the gap. Al on Cu (2+) has 4 S at 2.26 Å, where Cu had 4 S at 2.29 Å.", "n-type limit: 1.24 eV, counted from the conduction-band bottom into the gap. With the Fermi level there, the Cu vacancy (−) and Cu on Al (−, spin 1/2) cost nothing. This is in the growth that favours n-type doping most, with chemical potentials, counted from the elements at 0 K, of 0.00 eV for Cu, −2.22 eV for Al and −0.80 eV for S, in equilibrium with elemental Cu.", "In that growth, with the Fermi level at the conduction-band bottom, the formation energies, in the order in which the acceptors would pin it, are −1.24 eV for the Cu vacancy (−), −1.24 eV for Cu on Al (−, spin 1/2), −2.39 eV for Cu on Al (2−), −1.82 eV for the Al vacancy (3−), −1.04 eV for the Al vacancy (2−, spin 1/2), 2.65 eV for the S vacancy (3−, spin 1/2), 1.96 eV for interstitial S (2−), 3.11 eV for interstitial S (3−, spin 1/2), 2.13 eV for the S vacancy (2−), 3.29 eV for Cu on S (3−), 4.66 eV for Cu on S (4−, spin 1/2), 3.21 eV for Cu on S (2−, spin 1/2), 1.74 eV for the S vacancy (−, spin 1/2), 7.11 eV for Al on S (4−, spin 1/2), 5.82 eV for Al on S (3−), 5.38 eV for Al on S (2−, spin 1/2), 2.74 eV for interstitial S (−, spin 1/2), 3.05 eV for Cu on S (−) and 5.06 eV for Al on S (−). Where a defect costs more at a greater charge, by these energies it never takes that charge with the Fermi level in the gap. Around the Cu vacancy (−), its 4 nearest S (at first 2.29 Å away) move about 0.05 Å inwards.", "S on Cu (3+), S on Cu (2+), S on Al (3+), S on Al (2+), Cu on S (3+), Cu on S (2+), Al on S (5+) and Al on S (4+) are left out, since each doesn't hold that charge here, and takes electrons from the valence band or from distant atoms. Whether a defect holds a charge was tested only in PBEsol or r²SCAN, so a state that is left out might be held with the Fermi level between r²SCAN's band edge and HSE06's. The p-type limit lies beyond r²SCAN's own band edge, so such a state could pin the Fermi level sooner. A hole or an electron in a wide orbital that is made of a band's own states is taken to move with that band's edge from r²SCAN to HSE06. The formation energies above include that change, which is 0.79 eV for Al on S (2+, spin 1/2).", "The remaining notes are on the crystal's structure and ground state.", "The crystal lies 13 meV per atom above another structure of this formula, a measured one (COD 9009930) in space group I-42d."]}, "run_times": {"this_property": ["Our DFT code, r²SCAN single point (4 atoms, 108 k-points): 5 s on 4 vCPUs (AMD EPYC).", "Our DFT code, HSE06 single point with band energies (4 atoms, 108 k-points, bands at 1 k-point): 11 s on 16 vCPUs (AMD EPYC).", "Our DFT code, r²SCAN single point with band energies (4 atoms, 256 k-points, bands at 4 k-points): 6 s on 4 vCPUs (AMD EPYC).", "Our DFT code, r²SCAN DFPT Γ-point phonons, permittivity and Born charges with their ground state (4 atoms, 192 k-points, further k-points of its own for the field's response): 41 s on 4 vCPUs (AMD EPYC).", "pydefect, finite-size charge corrections, 85 runs: 1 to 3 s each on 4 vCPUs, summing to 2.9 min.", "Its runs, timed or not, include those on the perfect crystal, and any on an element, but not those behind its hull of competing phases."]}}